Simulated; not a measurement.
{"formula": "La4PdAg3", "space_group": "Pmm2", "property": "relaxed structure and formation energy", "method": {"name": "r²SCAN", "program": "dft", "known_error": "On alloys and other crystals with few anions or none in our tests, it missed measured formation enthalpies by 0.05 eV per atom and volumes by 1.5% on average. Its competing phases and elements may have used any of our builds. Put on one zero, their energies agreed within 0.13 meV per atom in nine of ten, but about one magnetic run in fifty ended in another state."}, "notes": ["A learned potential took the relaxation's first steps, and DFT finished it. No distortion of lower symmetry was looked for, except any that an order of spins or orbitals brings, so the crystal may be unstable against one.", "The hull is built from a list of measured and predicted phases of these elements, in the same method. Most of those were relaxed by a learned potential and then loosely by DFT, which in a few left the potential's cell as it was.", "In our tests the cohesive energies of 22 transition metals missed by 0.4 eV per atom on average, and a compound carries its elements' errors in proportion.", "The states at the Fermi level are averaged over about 0.1 eV.", "A label such as La1 counts that element's sites, in the structure's order.", "The formation energy is relative to double hcp La, fcc Pd (ferromagnetic in r²SCAN, unlike the real metal; the moments lower that metal by about 10 meV per Pd atom) and fcc Ag.", "Our list of phases has no other structure of this formula, so none was compared."], "caution": "Some of these results are doubtful; see the notes after them.", "values": {"formation_energy_eV_per_atom": -0.397, "energy_above_hull_meV_per_atom": 15, "cohesive_energy_eV_per_atom": 3.95, "band_gap_eV": 0.0, "states_at_fermi_level_per_eV_per_atom": 0.88, "unenhanced_sommerfeld_coefficient_mJ_per_K2_per_mol_of_atoms": 2.07, "density_g_per_cm3": 7.3, "volume_Å3_per_atom": 28.01, "magnetic_order": "ferromagnetic", "kind_of_order_is_decided_in_this_method": false, "net_moment_μB_per_formula_unit": 0.62, "dimensions_of_bonding": 3, "is_polar": true, "nearest_neighbours_Å": {"Ag–Ag": 2.97, "Pd–Ag": 2.99, "La–Pd": 3.02, "La–Ag": 3.14}, "neighbours": {"La1": "1 Pd at 3.02 Å, 6 Ag (2 at 3.26 and 4 at 3.29 Å) and 4 La at 3.96 Å", "La2": "7 Ag (2 at 3.20, 1 at 3.21 and 4 at 3.27 Å)", "La3": "2 Pd at 3.10 Å, 5 Ag (4 at 3.24 and 1 at 3.37 Å) and 2 La at 3.87 Å", "La4": "3 Ag (2 at 3.14 and 1 at 3.21 Å), 4 Pd at 3.25 Å and 6 La (2 at 3.87 and 4 at 3.96 Å)", "Pd": "2 Ag at 2.99 Å and 7 La (1 at 3.02, 2 at 3.10 and 4 at 3.25 Å)", "Ag1": "2 Pd at 2.99 Å and 7 La (2 at 3.14, 1 at 3.21 and 4 at 3.24 Å)", "Ag2 and Ag3": "2 Ag at 2.97 Å and 7 La at 3.20 to 3.37 Å"}, "lowest_mixture_of_other_formulas": [{"formula": "LaAg", "space_group": "Pnma", "share_of_atoms": 0.75, "formation_energy_eV_per_atom": -0.268, "structure_is_by_analogy": true}, {"formula": "LaPd", "space_group": "Cmcm", "share_of_atoms": 0.25, "formation_energy_eV_per_atom": -0.844, "structure_is_from": "the Materials Project"}], "energy_above_that_mixture_meV_per_atom": 15}, "structure": {"cell": {"a": 4.075, "b": 4.879, "c": 11.274}, "sites": [["La", "1a", 0, 0, 0], ["La", "1b", 0, 0.5, 0.2946], ["La", "1c", 0.5, 0, 0.5247], ["La", "1d", 0.5, 0.5, 0.7911], ["Pd", "1a", 0, 0, 0.7323], ["Ag", "1b", 0, 0.5, 0.5791], ["Ag", "1c", 0.5, 0, 0.226], ["Ag", "1d", 0.5, 0.5, 0.0754]], "relaxed_in": "r²SCAN", "before_relaxation": {"source": "a calculated one from the Alexandria database", "space_group": "Pmm2", "cell": {"a": 4.002, "b": 4.922, "c": 11.438}, "sites": [["La", "1a", 0, 0, 0], ["La", "1b", 0, 0.5, 0.2926], ["La", "1c", 0.5, 0, 0.523], ["La", "1d", 0.5, 0.5, 0.7885], ["Pd", "1a", 0, 0, 0.7331], ["Ag", "1b", 0, 0.5, 0.5738], ["Ag", "1c", 0.5, 0, 0.2266], ["Ag", "1d", 0.5, 0.5, 0.0719]]}}, "notes_on_the_results": {"notes": ["The relaxed crystal is itself among the listed phases, one from Alexandria.", "The magnetic order is undecided, since the lowest states are too close to rank with confidence. DFT often gives a metal weak moments that the real one lacks, so this one's may not be real."]}, "run_times": {"relaxation_and_ground_state": ["The learned potential PET-MAD, first guess at the structure, which DFT may not use (8 atoms): 13 s on 4 vCPUs (AMD EPYC).", "r²SCAN single point, 10 runs (8 atoms): from 14 s (168 k-points, light settings) to 85 s (168 k-points, spin-polarised, light settings) on 4 vCPUs (AMD EPYC), summing to 8.7 min.", "r²SCAN single point (8 atoms, 378 k-points, spin-polarised): 40 s on 16 vCPUs (AMD EPYC).", "r²SCAN relaxation, 2 runs (8 atoms, 168 k-points): 17 s (5 steps) and 2.2 min (spin-polarised, 11 steps) on 16 vCPUs (AMD EPYC).", "r²SCAN single point with band energies (8 atoms, 378 k-points, bands at 200 k-points, spin-polarised): 74 s on 16 vCPUs (AMD EPYC).", "Together these used 1.8 vCPU-hours."]}}